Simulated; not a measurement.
{"formula": "Sr4As2O", "space_group": "I4/mmm", "property": "spin–orbit splittings at the band edges", "method": {"name": "r²SCAN with spin–orbit coupling", "program": "dft", "known_error": "In our tests on 11 semiconductors with no atom heavier than tellurium, r²SCAN's split-off energies were typically 5% under the measured ones (in Carrier and Wei, arXiv:cond-mat/0403409), while its gaps are usually too narrow, and its spin splittings have had only one test against measurement (Sakano et al., arXiv:1205.3005)."}, "notes": ["The bands, and so the gap, were made self-consistent with spin–orbit coupling, with no atom moved.", "The crystal has an inversion, which with time reversal keeps every level twofold, so no band's spins are split.", "Coordinates of k are in the reciprocal axes of the conventional cell.", "The remaining notes are on the crystal's structure and ground state.", "The gap in r²SCAN+rVV10 is typically 20 to 30% too narrow, by our tests."], "structure": {"cell": {"a": 4.827, "c": 16.286}, "sites": [["Sr", "4c", 0, 0.5, 0], ["Sr", "4e", 0, 0, 0.1731], ["As", "4e", 0, 0, 0.3639], ["O", "2a", 0, 0, 0]], "relaxed_in": "r²SCAN+rVV10", "starting_structure": "a calculated one from the Materials Project"}, "values": {"r²SCAN_gap_without_the_coupling_eV": 1.55, "r²SCAN_gap_with_the_coupling_eV": 1.47, "valence_top_at": "Γ", "conduction_bottom_at": "zone-boundary point k = (0, 0, 1)", "valence_split_off_energy_eV": 0.24, "valence_spin_splitting_meV": 0, "valence_spin_splitting_coefficient_α_eV_Å": 0, "conduction_spin_splitting_meV": 0, "conduction_spin_splitting_coefficient_α_eV_Å": 0}, "ground_state": {"method": "r²SCAN+rVV10", "program": "dft", "energy_above_hull_meV_per_atom": 0, "magnetic_order": "none"}, "notes_on_the_results": {"notes": ["Without the coupling, the valence edge at Γ has three levels within 14 meV. With it, the second pair of levels there lies 17 meV lower than the first, and the third 250 meV lower. That fits one threefold level which the crystal field has split, with a split-off energy of 241 meV, though the levels' orbitals weren't examined.", "Without the coupling, the conduction edge isn't a threefold level that lies clear of the other bands, so it gets no split-off energy."]}, "run_times": {"this_property": ["r²SCAN single point, 2 runs (7 atoms): 6 s (75 k-points) and 8 s (243 k-points) on 4 vCPUs (Intel Xeon).", "r²SCAN single point with band energies, 2 runs (7 atoms, 75 k-points): 2 s (bands at 6 k-points) and 14 s (bands at 39 k-points) on 4 vCPUs.", "r²SCAN+SOC single point with band energies (7 atoms, 75 k-points, with a search for the band edges): 39 s on 16 vCPUs (AMD EPYC).", "Together these used 12 vCPU-minutes."]}}